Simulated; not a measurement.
{"formula": "ThHTeI", "space_group": "R3m", "property": "effective masses", "method": {"name": "r²SCAN+rVV10 without spin–orbit coupling or phonons, as the bare bands' conductivity masses, averaged over each edge's carriers at 300 K", "program": "The DFT code and BoltzTraP2 26.3.1", "known_error": "We have no test on the bands of thorium, whose masses depend strongly on the functional."}, "notes": ["A carrier's mass is the harmonic mean over directions.", "The distance to the next band is the least at one k-point, among the states within 0.1 eV of the edge.", "In reality an actinide's 5f bands are much changed by spin–orbit coupling and by correlation, which are left out, so the figures for any edge that is made of them are only a rough guide.", "Coordinates of k are in the reciprocal axes of the conventional cell.", "The remaining notes are on the crystal's structure and ground state.", "The gap in r²SCAN+rVV10 is typically 20 to 30% too narrow, by our tests.", "With spin–orbit coupling a gap in r²SCAN+rVV10 is usually too narrow, so it needn't be nearer the real one than the gap without."], "values": {"electron_mass_mₑ": 1.2, "electron_masses_by_direction_mₑ": {"in the ab plane": 1.0, "along c": 1.6}, "electron_density_of_states_mass_mₑ": 1.1, "effective_density_of_conduction_states_at_300_K_per_cm3": 2.9e+19, "conduction_bottom_at": "Γ", "distance_to_the_next_conduction_band_eV": 0.46, "hole_mass_mₑ": 0.99, "hole_masses_by_direction_mₑ": {"in the ab plane": 0.8, "along c": 1.9}, "hole_density_of_states_mass_mₑ": 4.1, "effective_density_of_valence_states_at_300_K_per_cm3": 2.1e+20, "valence_top_at": "near k = (0.08, 0.08, 0.03)", "distance_to_the_next_valence_band_eV": 0.32}, "structure": {"cell": {"a": 4.163, "c": 22.671}, "sites": [["Th", "3a", 0, 0, 0], ["H", "3a", 0, 0, 0.3278], ["Te", "3a", 0, 0, 0.754], ["I", "3a", 0, 0, 0.5684]], "relaxed_in": "r²SCAN+rVV10", "starting_structure": "a calculated one from the Alexandria database"}, "ground_state": {"method": "r²SCAN+rVV10", "program": "dft", "energy_above_hull_meV_per_atom": 0, "magnetic_order": "none"}, "run_times": {"this_property": ["r²SCAN+rVV10 single point with band energies, 7 runs (4 atoms, 100 k-points): from 6 s (bands at 10 k-points) to 17 s (bands at 320 k-points) on 4 vCPUs (AMD EPYC), summing to 81 s.", "BoltzTraP2, band interpolation and Boltzmann transport (4 atoms, 5 bands, 490 irreducible k-points): 32 s on 4 vCPUs (AMD EPYC).", "Together these used 7.5 vCPU-minutes."]}}